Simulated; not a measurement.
{"formula": "Ca2CuO2Br2", "space_group": "I4/mmm", "property": "effective masses", "method": {"name": "r²SCAN+rVV10 without spin–orbit coupling or phonons, as the bare bands' conductivity masses, averaged over each edge's carriers at 300 K", "program": "The DFT code and BoltzTraP2 26.3.1", "known_error": "We have no test on magnets, whose masses depend strongly on the functional."}, "notes": ["A carrier's mass is the harmonic mean over directions.", "The distance to the next band is the least at one k-point, among the states within 0.1 eV of the edge.", "The moments are held in their order, which a real crystal may have lost at 300 K. Another order, even of nearly the same energy, can halve or double a heavy mass.", "Values are capped at 50 mₑ. A heavier mass is only rough, and the interpolation's noise can make it far too light.", "The remaining notes are on the crystal's structure and ground state.", "Without a U, the gap in r²SCAN+rVV10 of a compound with moments on an open d shell can be several times too narrow.", "r²SCAN+rVV10 can choose the wrong magnetic order, or give one to a crystal that really has none."], "caution": "Some of these results are doubtful; see the notes after them.", "values": {"electron_mass_mₑ": 1.2, "electron_masses_by_direction_mₑ": {"in the ab plane": 0.83, "along c": "over 50"}, "electron_density_of_states_mass_mₑ": 2.5, "effective_density_of_conduction_states_at_300_K_per_cm3": 1e+20, "distance_to_the_next_conduction_band_of_its_spin_eV": 3.2, "hole_mass_mₑ": 0.58, "hole_masses_by_direction_mₑ": {"in the ab plane": 0.39, "along c": "over 50"}, "hole_density_of_states_mass_mₑ": 2.4, "effective_density_of_valence_states_at_300_K_per_cm3": 9.4e+19, "distance_to_the_next_valence_band_of_its_spin_eV": 0.7}, "structure": {"cell": {"a": 3.844, "c": 17.205}, "sites": [["Ca", "4e", 0, 0, 0.4102], ["Cu", "2a", 0, 0, 0], ["O", "4c", 0, 0.5, 0], ["Br", "4e", 0, 0, 0.1715]], "relaxed_in": "r²SCAN+rVV10", "starting_structure": "a measured one from the Crystallography Open Database"}, "ground_state": {"method": "r²SCAN+rVV10", "program": "dft", "energy_above_hull_meV_per_atom": 0, "magnetic_order": "antiferromagnetic"}, "notes_on_the_results": {"notes": ["Electrons: 0.83 mₑ in the ab plane and 270 along c, with a harmonic mean of 1.25. Their density-of-states mass, with all bands and valleys, is 2.52 mₑ. At the edge's own wavevector, the next band of its spin lies 3.37 eV higher. Among the states within 0.1 eV of the edge, that vertical distance falls to about 3.20 eV.", "Holes: 0.39 mₑ in the ab plane and 1300 along c, with a harmonic mean of 0.58. Their density-of-states mass, with all bands and valleys, is 2.40 mₑ. At the edge's own wavevector, the next band of its spin lies 1.08 eV lower. Among the states within 0.1 eV of the edge, that vertical distance falls to about 0.70 eV.", "The gap of these bands, 0.71 eV, is well under HSE06's, 3.02, but HSE06 can overstate the gaps of such compounds, so either may be the nearer.", "The magnetic cell is twice as large as the crystal's primitive cell. That folds the bands, so the next band can be the same one, brought from another wavevector."]}, "run_times": {"this_property": ["r²SCAN+rVV10 single point with band energies, 7 runs (14 atoms, 200 k-points, spin-polarised): from 16 s (bands at 50 k-points) to 35 s (bands at 211 k-points) on 16 vCPUs, summing to 2.8 min.", "BoltzTraP2, band interpolation and Boltzmann transport (14 atoms, 4 bands, 726 irreducible k-points): 23 s on 4 vCPUs (Intel Xeon).", "Together these used 47 vCPU-minutes."]}}